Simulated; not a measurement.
{"formula": "BaRhCu", "space_group": "P-6m2", "property": "optical response and colour of a metal", "method": {"name": "r²SCAN", "program": "dft", "known_error": "In our tests on 21 metals, its reflectance near 633 nm missed the measured one by 4 percentage points in the median, but by 19 to 28 in copper, TiN and AuAl₂, and in an earlier test by 38 in VN."}, "notes": ["The spectrum is that of independent particles, without local fields or spin–orbit coupling. The free electrons' damping isn't calculated, but taken as 0.1 eV. The transitions between bands are smeared by 0.1 eV, and their lifetimes, which would smooth peaks and dips, are left out.", "A reflectance is a flat surface's at normal incidence, and the colour is that of its mirror reflection in daylight. They and ε are means over polarisations. The film is free-standing and has that mean ε, and the sunlight is AM1.5G. The sphere is far smaller than the wavelength, and a value for a range is a mean over photon energy. The dip is the lowest clear local minimum from 390 to 750 nm, and its place is only rough.", "r²SCAN puts the filled d bands of Cu too high, so any transitions from them begin too low, in a true metal by some tenths of an eV.", "The lowest plasmon is taken as the first energy at which ε₁ rises through zero with an ε₂ under 2, or under 5 if that zero is sharp. The strongest peak of energy loss can lie far higher."], "structure": {"cell": {"a": 4.219, "c": 4.653}, "sites": [["Ba", "1a", 0, 0, 0], ["Rh", "1d", "1/3", "2/3", 0.5], ["Cu", "1f", "2/3", "1/3", 0.5]], "relaxed_in": "r²SCAN", "starting_structure": "a calculated one from the Alexandria database"}, "values": {"unscreened_plasma_energy_of_free_electrons_eV": 2.02, "least_unscreened_plasma_energy_over_polarisations_eV": 1.88, "polarisation_of_plasmon_and_onset": "none, as they are those of the mean ε", "lowest_plasmon_eV": 7.63, "interband_onset_eV": null, "reflectance_percent": {"450 nm": 46, "550 nm": 45, "633 nm": 48, "650 nm": 49}, "permittivity_at_633_nm": {"ε1": 2.2, "ε2": 16}, "dip_in_reflectance": {"wavelength_nm": 480, "reflectance_percent": 45}, "interband_ε2": {"0.5 eV": 36, "0.75 eV": 20, "1 eV": 25, "1.25 eV": 20, "1.5 eV": 18, "2 eV": 16, "3 eV": 13, "5 eV": 4.4}, "colour_CIELAB": {"L*": 73, "a*": 1, "b*": 0, "C*": 1}, "sunlight_absorbed_by_an_opaque_piece_percent": 51, "daylight_through_a_10_nm_film_percent": 30, "width_of_hyperbolic_range_eV": 0.0, "absorption_of_a_small_sphere_in_water_um2_per_um3": {"400 to 700 nm": 15, "700 to 1350 nm": 5.4}, "mean_interband_ε2_from_800_to_2500_nm": 22}, "ground_state": {"method": "r²SCAN", "program": "dft", "energy_above_hull_meV_per_atom": 83, "magnetic_order": "none"}, "notes_on_the_results": {"notes": ["The free electrons' plasma energy is 2.02 eV (2.1 across c and 1.9 along c). The mean ε₁ first rises through zero at 0.23 eV, but with an ε₂ of 89 that is too damped to count as a plasmon. The lowest zero that is sharp, or has little loss, is the plasmon at 7.63 eV. By axis, the lowest plasmons are: 7.33 eV (a zero at 0.18 eV is too damped) across c and none under 8 eV (a zero at 0.39 eV is too damped) along c.", "The mean ε₂ of the transitions between bands is already over 1 at 0.3 eV, the lowest energy that is looked at, so no onset is given. A clear window, in which it stays under 1 just above the plasmon, is looked for only where the plasmon lies under 5 eV.", "At 633 nm, by axis, ε is 0.86 + 18i across c and 4.8 + 13i along c. Depending on the polarisation, it reflects 51% across c and 41% along c, a contrast of 10 points.", "The absorption of a small sphere of it in water has no strong, clear peak between 0.5 and 5 eV, but rises to 138 μm² per μm³ by 5 eV. The sphere's plasmon needs ε₁ near −3.5 and a small ε₂.", "From 2.69 eV to 3.66 eV, ε₁ is negative for one polarisation and positive for another, and that is the widest of several such stretches. But to count as hyperbolic it has to be larger in size than ε₂ in both, and no such range is 0.05 eV wide. Within that stretch it comes nearest at 3.45 eV, where ε is −5.0 + 12i across c and 4.9 + 12i along c."]}, "run_times": {"this_property": ["r²SCAN single point with independent-particle optics (3 atoms, 10×10×10 k-mesh, 55 bands, k·p interpolation between the k-points): 27 s on 4 vCPUs (AMD EPYC)."]}}